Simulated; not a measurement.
{"formula": "NbVSb4", "space_group": "Cm", "property": "orbital make-up of the electronic states", "method": {"name": "r²SCAN, with Löwdin's projections of the states", "program": "our DFT code", "known_error": "In our tests on 61 crystals, our DFT code and VASP agreed within 0.05 eV on a centre and 1 point on a share nine times in ten, but another choice of orbitals often changes a share by 10 to 60% of itself, and typically moves a centre by 0.1 eV, or by 0.3 for an early metal's d and 0.7 for a metal's p."}, "notes": ["Our DFT code projects the states on free atoms' orbitals, made orthogonal by Löwdin's method, and our own script averages over energy, so counts and shares are approximate.", "A shell's centre is the mean energy of the middle 80% of its filled states, over all its element's atoms, and its marks are the means around their 10% and 90% points. Its count includes its share of the bonds, so a formally empty shell has one too.", "Energies are from the Fermi level, and states are counted down to −17 eV. A shell may have gaps between its marks, so its centre is a mean and needn't be a level. Weight in a distant band can pull a mark far out, and the centre too.", "Densities of states are of both spins, and are converged to about 5%, except beside narrow peaks and in dips. Those at the Fermi level are averaged over about 0.1 eV, so beside a steep edge they take in its tail.", "The rest of the states lies in shells that aren't named, such as most elements' outer s, or in no orbital, as between the atoms. Most metals' empty p shells aren't projected on, so their neighbours' counts and shares take in part of that weight.", "These states are calculated without spin–orbit coupling, which would split Sb 5p."], "caution": "The crystal's structure or ground state is in some doubt; see the notes after the results.", "structure": {"cell": {"a": 10.166, "b": 3.645, "c": 8.241, "beta": 120.5}, "sites": [["Nb", "2a", 0, 0, 0], ["V", "2a", 0.3013, 0, 0.3797], ["Sb", "2a", 0.2962, 0, 0.7198], ["Sb", "2a", 0.5587, 0, 0.304], ["Sb", "2a", 0.7493, 0, 0.0869], ["Sb", "2a", 0.9929, 0, 0.6412]], "relaxed_in": "r²SCAN", "starting_structure": "a calculated one from the Open Quantum Materials Database"}, "values": {"filled_shells": {"Nb 4d": {"electrons_per_atom": 4.5, "centre_eV": -2.27, "lower_mark_eV": -6.7, "upper_mark_eV": -0.7}, "V 3d": {"electrons_per_atom": 4.0, "centre_eV": -1.54, "lower_mark_eV": -4.3, "upper_mark_eV": -0.5}, "Sb 5s": {"electrons_per_atom": 1.6, "centre_eV": -9.49, "lower_mark_eV": -11.8, "upper_mark_eV": -4.7}, "Sb 5p": {"electrons_per_atom": 3.3, "centre_eV": -3.26, "lower_mark_eV": -7.3, "upper_mark_eV": -1.1}}, "states_at_the_fermi_level_per_eV_per_atom": 0.16, "mean_states_per_eV_per_atom_in_ranges_from_the_fermi_level": {"−1.5 to 0 eV": 0.71, "−0.3 to 0 eV": 0.19, "0 to 0.3 eV": 0.29, "0 to 1.5 eV": 0.64}, "shares_at_the_fermi_level_percent": {"V 3d": 44, "Nb 4d": 30, "Sb 5p": 21, "Sb 5s": 3, "the rest": 2}, "states_at_the_fermi_level_per_eV_per_atom_of_its_element": {"Nb 4d": 0.28, "V 3d": 0.42, "Sb 5s": 0.007, "Sb 5p": 0.05}}, "ground_state": {"method": "r²SCAN", "program": "our DFT code", "energy_above_hull_meV_per_atom": 51, "magnetic_order": "antiferromagnetic", "kind_of_order_is_decided_in_this_method": false}, "notes_on_the_results": {"notes": ["Within 1.5 eV of the Fermi level the density of states, per eV and atom and averaged over about 0.1 eV, is highest (1.09) at the lower end of that range. Within 1.5 eV of the Fermi level it is lowest (0.14) at −0.05 eV.", "The remaining notes are on the crystal's structure and ground state.", "The magnetic order is undecided, since the lowest states are too close to rank with confidence. Only some starts reach its moments, and DFT often gives such a metal moments that the real one lacks, so this one's may not be real."]}, "run_times": {"this_property": ["Our DFT code, r²SCAN single point with density of states (12 atoms, 210 k-points, 1,300-point k-mesh for the density of states, spin-polarised): 5.3 min on 16 vCPUs (AMD EPYC)."]}}